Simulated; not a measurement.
{"formula": "GaSb", "space_group": "F-43m", "property": "a dopant's or impurity's charge states, levels and formation energy", "of": {"defect": "Be on Ga's site"}, "series": ["Guests on Ga's site in GaSb (F-43m)", "Be on Ga's site in different crystals"], "results": {"r²SCAN+rVV10": {"method": {"name": "r²SCAN+rVV10 supercell at one k-point, searched from several starting structures in PBEsol, corrected for its size, and set against HSE06's band edges, with the energies of the states that are stable or nearly so from a larger supercell of 128 atoms at four k-points", "program": "VASP 6.6.1 for the supercells and the alignment of the band edges, and our DFT code for the host's permittivities, gap in HSE06 and competing phases, with our own scripts for the search, the relaxations and the size correction", "known_error": "As it's run here, 23 levels of single acceptors were 0.20 eV from measured ones on average, or 48% of their mean depth, and mostly too deep. It gave no value for 1 more, which may be the harder ones. The tests of the method as it's run here weren't blind: the calculation, and our rules for which values count, were refined after results on those cases had been seen, though nothing was fitted to them. With earlier builds and no larger supercell, a blind test missed our pass mark on 15 acceptors, whose depths were 0.20 eV from measured ones on average (75% of the mean depth), and mostly too large. Formation energies were checked only for 8 interstitial 3d metals in Si, and were 0.43 eV (16%) from measured ones on average, and mostly too low.", "formation_energies": "They are VASP's, all raised by 0.02 eV, which is our DFT code's difference from it on single points at a charge of −1, each with its own elements. That is because VASP's PAW files here are lighter."}, "values": {"host_band_gap_in_HSE06_eV": 0.88, "stable_charges": [0, -1], "transition_levels": [{"charges": "0/-1", "rests_on": "a hydrogen-like model with r²SCAN's band mass", "above_valence_band_eV": 0.02, "below_conduction_band_eV": 0.86, "kind": "shallow acceptor"}], "formation_energy_with_fermi_level_at_valence_band_top_eV": {"0": 0.38, "-1": 0.4}, "formation_energy_with_fermi_level_in_mid_gap_eV": -0.04, "growth_for_these_energies": {"favours_the_defect": "most", "chemical_potentials_from_elements_at_0_K_eV": {"Be": 0.0, "Ga": -0.42}, "in_equilibrium_with": ["elemental Be", "elemental Sb"]}}, "bader_charges": {"method": "Bader's partition of r²SCAN+rVV10's density in our DFT code, on VASP's structures and spins, in units of e. They are usually much smaller than formal charges.", "by_the_cell's_charge": {"−1": {"guest": 1.47, "atom_that_it_replaces": 0.37, "nearest_neighbours": [{"element": "Sb", "count": 4, "mean_charge": -0.67, "in_the_perfect_crystal": -0.37}]}}}, "second_code": {"method": "Our DFT code repeated the stable states in r²SCAN+rVV10 as single points on VASP's structures and spins, with its own PAW files and its own energies of the elements. It then searched each for a lower electronic state, with the spin free and the atoms held. The structures, the band edges, any change in a larger supercell and any hydrogen-like estimate are taken from the first calculation, so those aren't checked.", "formation_energy_from_the_elements_in_mid_gap": {"VASP_eV": 0.36, "dft_eV": 0.38, "difference_as_percent": 4.4}, "search_by_charge": {"−1": "It found no state more than 0.05 eV lower."}}}, "HSE06": {"method": {"name": "HSE06 supercell at one k-point, with the atoms relaxed from where r²SCAN+rVV10 left them after a search in PBEsol, and corrected for its size, with r²SCAN+rVV10's changes of energy in a larger supercell of 128 atoms at four k-points", "program": "Our DFT code, after the semilocal runs in VASP 6.6.1, with our own scripts for the search, the relaxations and the size correction", "known_error": "As it's run here, 22 levels of single acceptors were 0.12 eV from measured ones on average, or 29% of their mean depth. It gave no value for 2 more, which may be the harder ones. The tests of the method as it's run here weren't blind: the calculation, and our rules for which values count, were refined after results on those cases had been seen, though nothing was fitted to them."}, "values": {"host_band_gap_eV": 0.88, "stable_charges": [0, -1], "transition_levels": [{"charges": "0/-1", "rests_on": "a hydrogen-like model with r²SCAN's band mass", "above_valence_band_eV": 0.02, "below_conduction_band_eV": 0.86, "kind": "shallow acceptor"}]}}, "DD-RSH-CAM": {"method": {"name": "DD-RSH-CAM supercell at one k-point, with the atoms relaxed from where r²SCAN+rVV10 left them after a search in PBEsol, and corrected for its size, with r²SCAN+rVV10's changes of energy in a larger supercell of 128 atoms at four k-points", "program": "Our DFT code, after the semilocal runs in VASP 6.6.1, with our own scripts for the search, the relaxations and the size correction", "known_error": "As it's run here, 20 levels of single acceptors were 0.53 eV from measured ones on average, or 122% of their mean depth, and mostly too deep. We count that as a miss. It gave no value for 4 more, which may be the harder ones. The tests of the method as it's run here weren't blind: the calculation, and our rules for which values count, were refined after results on those cases had been seen, though nothing was fitted to them."}, "values": {"host_band_gap_eV": 1.01, "stable_charges": [0, -1], "transition_levels": [{"charges": "0/-1", "rests_on": "a hydrogen-like model with r²SCAN's band mass", "above_valence_band_eV": 0.02, "below_conduction_band_eV": 1.0, "kind": "shallow acceptor"}]}}}, "agreement": "The functionals r²SCAN+rVV10, HSE06 and DD-RSH-CAM agree that this defect can turn negative (an acceptor level), and that it is stable at a charge of 0 and −1. A level counts here however deep it is, and needn't dope the crystal. The one level that can be compared is (0/−1): r²SCAN+rVV10, HSE06 and DD-RSH-CAM make it shallow by the same hydrogen-like model, and differ by under 1% of the gap. These results aren't independent: the hybrids start from r²SCAN+rVV10's structures and spins, or from each other's, and try no other charge, and r²SCAN+rVV10 takes HSE06's band edges.", "formation_energy_from_the_elements_in_mid_gap": {"about": "The guest comes from its element at 0 K, and any atom that it replaces returns to its own, so no compound limits their chemical potentials. The Fermi level is in the middle of HSE06's gap, and each method has its own lowest charge there. The elements have r²SCAN's structures and magnetic orders in each method, but for weak moments and moves worth under 0.05 eV, and any change that r²SCAN found in a larger supercell is added in each. Unless it's noted otherwise, the r²SCAN and rev-vdW-DF2 values are VASP's, shifted by our DFT code's difference from it on single points in r²SCAN. The HSE06 value comes from the same code and supercells as its levels, with no dispersion forces. The rev-vdW-DF2 value comes from single points in VASP on r²SCAN's structures and spins, at each charge within 0.5 eV of the lowest in r²SCAN. HSE06's and rev-vdW-DF2's formation energies haven't been checked against measurements.", "r²SCAN+rVV10": {"program": "VASP, shifted towards our DFT code", "charge": -1, "energy_eV": 0.38}, "HSE06": {"program": "our DFT code", "charge": -1, "energy_eV": 0.34, "by_charge_with_fermi_level_at_valence_band_top_eV": {"−1": 0.78}}, "rev-vdW-DF2": {"program": "VASP, shifted towards our DFT code", "charge": -1, "energy_eV": 0.18}, "agreement": {"on_the_sign": "they agree", "spread_eV": 0.2, "spread_as_percent_of_the_mean_size": 67}}, "explaining_quantities": {"about": "These are for the first supercell, and the charges that came out stable, except those whose energy is only an estimate. Each functional relaxes from the last one's structure, and stops once it's predicted to gain under 8 meV more (16 in r²SCAN, after its first step), so distances may be a few hundredths of an Å off its own minimum, or still the last one's. One k-point can split bonds that should be equal, by as much as 6% for a soft centre in a narrow gap, and so a splitting of that size doesn't show a real distortion. A guest's move off its site may be false too. Orbitals are Kohn–Sham ones at the supercell's one k-point, which misses the band edges, and count from that functional's own valence-band top with no correction for the cell's charge, so they aren't transition levels. The nearest atoms needn't all be bonded.", "host_band_edges_on_r²SCAN+rVV10's_structure_with_the_mean_potentials_aligned": {"r²SCAN+rVV10": {"valence_band_top_eV": 0.0, "conduction_band_bottom_eV": 0.5}, "HSE06": {"valence_band_top_eV": -0.2, "conduction_band_bottom_eV": 0.67}}, "host_static_permittivity_in_r²SCAN_principal_values": [16.3, 16.3, 16.3], "r²SCAN+rVV10": {"moments_and_shares": "within VASP's atomic spheres", "nearest_atoms_of_the_replaced_atom_Å": {"Sb": [2.64, 2.64, 2.64, 2.64]}, "by_charge": {"-1": {"no_atom_moved_in_this_functional": true, "nearest_atoms_Å": {"Sb": [2.46, 2.46, 2.47, 2.47]}, "guest_off_its_site_Å": 0.07, "largest_move_of_a_host_atom_Å": 0.23, "the_cell's_moment_μB": 0, "highest_filled_orbital": {"eV": -0.09, "percent_on_the_guest": 1}, "lowest_empty_orbital": {"eV": 1.22, "percent_on_the_guest": 0}}}}, "HSE06": {"moments_and_shares": "Hirshfeld's and Voronoi's, in our DFT code", "nearest_atoms_of_the_replaced_atom_Å": {"Sb": [2.64, 2.64, 2.64, 2.64]}, "by_charge": {"-1": {"no_atom_moved_in_this_functional": true, "nearest_atoms_Å": {"Sb": [2.46, 2.46, 2.47, 2.47]}, "guest_off_its_site_Å": 0.07, "largest_move_of_a_host_atom_Å": 0.23, "the_cell's_moment_μB": 0, "highest_filled_orbital": {"eV": -0.16, "percent_on_the_guest": 1}, "lowest_empty_orbital": {"eV": 1.63, "percent_on_the_guest": 1}}}}, "DD-RSH-CAM": {"moments_and_shares": "Hirshfeld's and Voronoi's, in our DFT code", "nearest_atoms_of_the_replaced_atom_Å": {"Sb": [2.64, 2.64, 2.64, 2.64]}, "by_charge": {"-1": {"no_atom_moved_in_this_functional": true, "nearest_atoms_Å": {"Sb": [2.46, 2.46, 2.47, 2.47]}, "guest_off_its_site_Å": 0.07, "largest_move_of_a_host_atom_Å": 0.23, "the_cell's_moment_μB": 0, "highest_filled_orbital": {"eV": -0.12, "percent_on_the_guest": 2}, "lowest_empty_orbital": {"eV": 1.63, "percent_on_the_guest": 1}}}}}, "structure": {"host": {"relaxed_in": "r²SCAN+rVV10", "relaxed_by": "our DFT code", "cell": {"a": 6.105}, "sites": [["Ga", "4a", 0, 0, 0], ["Sb", "4c", 0.25, 0.25, 0.25]], "starting_structure": "a calculated one from the Materials Project"}, "defect_in_r²SCAN+rVV10": {"supercell_vectors_Å": [[9.157, 0.0, -9.157], [0.0, 9.157, -9.157], [9.157, 9.157, 0.0]], "the_16_nearest_atoms_from_the_guest_by_charge_Å": {"-1": [["Sb", -1.44, -1.36, 1.46], ["Sb", 1.46, -1.36, -1.44], ["Sb", -1.39, 1.49, -1.39], ["Sb", 1.4, 1.48, 1.4], ["Ga", 0.05, -2.96, -3.02], ["Ga", -3.02, -2.95, 0.05], ["Ga", -0.03, -2.95, 3.03], ["Ga", 3.04, -2.95, -0.03], ["Ga", -3.0, 0.12, -3.0], ["Ga", 3.01, 0.12, 3.01], ["Ga", 3.04, 0.05, -3.02], ["Ga", -3.02, 0.05, 3.03], ["Ga", -0.02, 3.08, -3.0], ["Ga", -3.01, 3.08, -0.02], ["Ga", 3.01, 3.08, 0.03], ["Ga", 0.03, 3.08, 3.01]]}}}, "notes": {"on all the methods": ["Charges from +1 to −1 were calculated, in a supercell of 54 atoms whose images lie 12.9 Å apart. There, at one mean-value k-point, away from Γ, VASP relaxed twelve defect structures with PBEsol, and then, with r²SCAN+rVV10, the best at each charge that the defect held. A relaxation stops, often at its first step in the second functional, once it is predicted to gain under 4 meV more in the first or 8 meV in the second (16 after its first step), and that gain is counted. One that runs out of steps may have up to 50 meV left. The size correction (after Kumagai and Oba) uses a static permittivity of 16.3. Across a direct gap of only 0.53 eV that permittivity may be too large, and so the correction too small. Of the structures in PBEsol, 4 began from random distortions, at a charge of −1. Where PBEsol left other forms near the best there, the lowest few were relaxed in r²SCAN+rVV10 too. That stage found no clearly lower state that is counted.", "At a charge of −1, it has 4 Sb at 2.46 Å, where Ga had 4 Sb at 2.64 Å.", "Only the nearest neighbours are listed, so longer bonds may be left out.", "Every value leaves out spin–orbit coupling, which in r²SCAN+rVV10 narrows the host's gap by 0.22 eV (42%).", "The host was relaxed with its symmetry kept. On a coarser k-mesh that both codes took, VASP's gap with the supercell's PAW files differs from our DFT code's in HSE06 by +0.007 eV (+0.8%), and in DD-RSH-CAM by +0.060 eV (+5.9%). The conduction-band bottom is set by our DFT code's gap, so depths below it from VASP's cells would change by as much against VASP's own.", "DD-RSH-CAM's share of exact exchange comes from the electronic permittivity in r²SCAN, and wasn't made self-consistent. Fitted to the screening in the random-phase approximation on r²SCAN's bands, its inverse range is 1.16 Å⁻¹.", "The search can still miss a lower structure. In 91 settled defects of a random sample, twelve further random starting structures at each charge that they held lowered the least energy at some Fermi level by over 0.1 eV in 11, in r²SCAN's first supercell. The median of those falls was 0.4 eV (17% of the gap), and the largest 1.9 eV. Counting unstable charges too, 27 of 424 states fell by over 0.1 eV. This record's values include no such further random structures.", "To scale any error here, 0.1 eV is 11% of this crystal's gap in HSE06. The tests and other runs of ours that the methods' notes cite mostly used earlier builds of the programs."], "on r²SCAN+rVV10": ["Aligned by the mean electrostatic potential, HSE06's valence-band top lies 0.20 eV below r²SCAN+rVV10's, and its conduction-band bottom 0.18 eV above r²SCAN+rVV10's, whose gap is 0.50 eV with the supercell's settings. Unless it is said below, a deep level stays put while those edges move, so its depth changes by that edge's shift.", "With r²SCAN+rVV10, VASP also relaxed the states that are stable or nearly so in a larger supercell, of 128 atoms whose images lie 17.3 Å apart, and corrected them likewise. That changed their energies by 0.00 eV at −1. In that cell they and the perfect crystal were last relaxed with four k-points in place of one, which by itself changed their energies by up to 0.01 eV. The results include those changes, while the structures are the first cell's. Any other charge takes the change of the nearest one that was repeated. Counting from the valence-band top, the first cell alone gave (0/−1) shallow, about 0.016 eV from the valence-band top by a hydrogen-like model.", "The level (0/−1) is shallow: no deeper state of its hole was found by a search that began in PBEsol, and a hydrogen-like model with a calculated band mass of 0.31 free-electron masses binds it by roughly 0.016 eV.", "With the Fermi level less than 0.48 eV below the conduction-band bottom its energy is below zero, so it would form until it had pushed the Fermi level back.", "The chemical potentials rest on energies at 0 K in r²SCAN+rVV10, by our DFT code, of the elements, the host and any competing phases, each relaxed within its symmetry and searched for lower magnetic states in small cells. Those phases were picked from lists of known and predicted crystals by earlier calculations and learned potentials' estimates, so one may have been missed. Unmeasured cells that seem to be only the host with a little of the guest weren't counted."], "on HSE06": ["Our DFT code then relaxed the perfect cell and two of the defect's structures in HSE06, on the same lattice but without dispersion forces. The perfect cell's atoms hardly moved. The valence-band top is the perfect cell's highest level, moved by HSE06's step from its k-point to the true top, and the gap of 0.9 eV is HSE06's by our DFT code.", "At each structure's end our DFT code searched for a lower electronic state, with the net spin free. The atoms were held in that search, so it can miss a state that is lower only once they have moved. For the states that count it found none more than 0.03 eV lower.", "With r²SCAN+rVV10, VASP also relaxed the states that are stable or nearly so in a larger supercell, of 128 atoms whose images lie 17.3 Å apart, and corrected them likewise. That changed their energies by 0.00 eV at −1. In that cell they and the perfect crystal were last relaxed with four k-points in place of one, which by itself changed their energies by up to 0.01 eV. HSE06 wasn't run in that cell, and its energies at those charges are given the same changes. Any other charge takes the change of the nearest one that was repeated.", "As the Fermi level rises through the gap, the defect's charge goes from 0 to −1. (0/−1) is shallow: no deeper state of its hole was found, and a hydrogen-like model with a calculated band mass of 0.31 free-electron masses binds it by roughly 0.016 eV. No positive state was found to be stable in the gap.", "Counting from the valence-band top, the study from r²SCAN+rVV10's energies, in the same gap, has (0/−1) shallow, about 0.016 eV from the valence-band top by a hydrogen-like model.", "In HSE06 some of the charge is in a band at a charge of 0, so that state is left out.", "The defect's own relaxation in HSE06 gained 0.00 eV at −1.", "These further numbers aren't settled. A state at a charge of 0 isn't counted, since some of the charge is in a band. If it is counted, then by HSE06's own states, at 0 and −1, (0/−1) lies 0.02 eV above the valence-band top. The energy of so spread a hole depends on the cell. At its one k-point, the perfect crystal's highest filled level lies 0.20 eV below the valence-band top, and the hole gains up to 0.09 eV by exchange with itself.", "A shallow level's depth isn't the hybrid's own, since the model takes the mass and permittivity that the study in r²SCAN used."], "on DD-RSH-CAM": ["Our DFT code then relaxed the perfect cell and two of the defect's structures in DD-RSH-CAM, on the same lattice but without dispersion forces. The perfect cell's atoms hardly moved. The valence-band top is the perfect cell's highest level, moved by DD-RSH-CAM's step from its k-point to the true top, and the gap of 1.0 eV is DD-RSH-CAM's by our DFT code. DD-RSH-CAM's share of exact exchange falls from 100% at short range to 7% at long range, which is the inverse of the crystal's electronic permittivity, and is half way between at 0.4 Å.", "At each structure's end our DFT code searched for a lower electronic state, with the net spin free. The atoms were held in that search, so it can miss a state that is lower only once they have moved. For the states that count it found none more than 0.03 eV lower.", "With r²SCAN+rVV10, VASP also relaxed the states that are stable or nearly so in a larger supercell, of 128 atoms whose images lie 17.3 Å apart, and corrected them likewise. That changed their energies by 0.00 eV at −1. In that cell they and the perfect crystal were last relaxed with four k-points in place of one, which by itself changed their energies by up to 0.01 eV. DD-RSH-CAM wasn't run in that cell, and its energies at those charges are given the same changes. Any other charge takes the change of the nearest one that was repeated.", "As the Fermi level rises through the gap, the defect's charge goes from 0 to −1. (0/−1) is shallow: no deeper state of its hole was found, and a hydrogen-like model with a calculated band mass of 0.31 free-electron masses binds it by roughly 0.016 eV. No positive state was found to be stable in the gap.", "Counting from the valence-band top, the study from r²SCAN+rVV10's energies, in HSE06's gap of 0.9 eV, has (0/−1) shallow, about 0.016 eV from the valence-band top by a hydrogen-like model.", "In DD-RSH-CAM some of the charge is in a band at a charge of 0, so that state is left out.", "The defect's own relaxation in DD-RSH-CAM gained 0.00 eV at −1.", "These further numbers aren't settled. A state at a charge of 0 isn't counted, since some of the charge is in a band. If it is counted, then by DD-RSH-CAM's own states, at 0 and −1, (0/−1) lies 0.08 eV above the valence-band top. The energy of so spread a hole depends on the cell. At its one k-point, the perfect crystal's highest filled level lies 0.17 eV below the valence-band top, and the hole gains up to 0.11 eV by exchange with itself.", "A shallow level's depth isn't the hybrid's own, since the model takes the mass and permittivity that the study in r²SCAN used."]}, "run_times": ["HSE06 single point, with a search for lower states, in our DFT code (54 atoms): 175 s on 8 vCPUs (AMD EPYC).", "HSE06 relaxation, with a search for lower states, in our DFT code, 3 runs (54 atoms): 77 to 193 s each on 8 vCPUs (AMD EPYC).", "HSE06 band edges of the host in our DFT code (2 atoms): 7 s on 16 vCPUs (AMD EPYC).", "DD-RSH-CAM single point, with a search for lower states, in our DFT code (54 atoms): 216 s on 8 vCPUs (AMD EPYC).", "DD-RSH-CAM relaxation, with a search for lower states, in our DFT code, 3 runs (54 atoms): 134 to 702 s each on 8 vCPUs (AMD EPYC, Intel Xeon).", "DD-RSH-CAM band edges of the host in our DFT code (2 atoms): 6 s on 16 vCPUs (AMD EPYC).", "HSE06 single point of a reference in our DFT code, 2 runs (2 to 4 atoms): 12 to 23 s each on 8 vCPUs (AMD EPYC).", "r²SCAN+rVV10 single point, with a search for lower states, in our DFT code, 2 runs (54 atoms): 44 to 116 s each on 8 vCPUs (AMD EPYC, Intel Xeon).", "r²SCAN+rVV10 single point of a reference in our DFT code, 2 runs (2 to 4 atoms): 5 to 6 s each on 8 vCPUs (AMD EPYC)."]}